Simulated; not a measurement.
{"material": "amorphous SiO₂/largely crystalline HfO₂ with an oxide layer of 75% Tb and 25% Pr", "family": "dipole layers between amorphous silica and largely crystalline hafnia", "design": {"dopant": "Pr", "codopant": "Tb", "share": 75}, "added_cations_1e14_per_cm2": {"Pr": 1.81, "Tb": 5.44}, "method": "Learned potentials made this structure. NEP89 quenched the two films, and PET-MAD relaxed them, and then, with every mass set to 25 u, melted the middle of the stack at 5000 K, held it at 3200 K for 4.5 ps, cooled it to 1400 K in 9 ps and then to 100 K, and relaxed it. r²SCAN in our DFT code at 500 eV (PAW, Γ point, dipole correction) then relaxed it for up to 12 steps, towards 0.12 eV/Å. Atoms tagged 0 stayed where the potentials put them, and those tagged 2 moved as one body. The undoped stacks' and crystalline oxides' values were calculated beforehand in our DFT code, with the same PAW files. A threshold shift is the vacuum step of a blank, which is the same stack with a layer of HfO₂, less this stack's. The learned potential is poor for open 4f shells, so it melted La in place of Pr, and only the DFT relaxation tells the two apart. There Pr is trivalent, with its 4f electrons held in the core, so their levels are left out of the gap. The learned potential is poor for open 4f shells, so it melted Y in place of Tb, and only the DFT relaxation tells the two apart. There Tb is trivalent, with its 4f electrons held in the core, so their levels are left out of the gap.", "check_against_measurements": "This method missed its check: for six elements, differences between mean shifts were 0.32 V off, where 0.25 was allowed and predicting no change gives 0.44. That supports a large change's direction, and not its size. The other quantities are unchecked. No measured shift was compared for Pr. No measured shift was compared for Tb.", "limits": "There is no silicon channel, gate metal or fixed charge, and the layer was put at the interface by hand. The potentials have no explicit long-range electrostatics. PET-MAD's energies favour large dipoles more than r²SCAN's do, so it probably exaggerates differences between layers. The slab's free faces can set its gap. The melt's height is fixed by an assumed volume for each oxide, which the added thickness mostly repeats.", "note": "This is one small glass. Its step scatters from glass to glass by 0.6 to 1.2 V, depending on the layer, so only the mean of many is a prediction. A state's shares are as our DFT code divides it among the atoms, and another division would give other shares.", "caution": "Some of these results are doubtful; see the notes after them.", "zero_of_the_shifts": "The blank only adds HfO₂ to HfO₂, which should shift nothing, yet its vacuum step lies 0.26 ± 0.05 V from that of the stack with no layer, for an unknown cause. So the zero of these shifts is unsure by about that much, and those from the blank were mostly more negative than the measured ones.", "threshold_shift_of_all_cells_V": {"mean": -0.464, "standard_error": 0.074, "cells": 128, "mean_from_the_stack_with_no_layer": -0.199}, "r2SCAN": {"vacuum_step_hafnia_less_silica_eV": -0.196, "slab_gap_eV": 4.148, "highest_filled_state_shares": {"O": 0.95, "Si": 0.0, "Hf": 0.05, "Tb": 0.0, "Pr": 0.0}, "lowest_empty_state_shares": {"O": 0.58, "Si": 0.05, "Hf": 0.3, "Tb": 0.05, "Pr": 0.02}, "threshold_shift_V": -1.227, "largest_force_left_eV_per_angstrom": 0.108, "dopants": {"Pr": {"effective_coordination_number": 5.94, "oxygen_bond_angstrom": 2.456, "share_of_its_oxygens_on_Si": 0.33, "share_of_its_oxygens_on_Hf": 0.75}, "Tb": {"effective_coordination_number": 5.11, "oxygen_bond_angstrom": 2.273, "share_of_its_oxygens_on_Si": 0.2, "share_of_its_oxygens_on_Hf": 0.8}}, "Si_O_Si_bridges": 44, "oxygens_on_one_Si": 8, "O_O_bonds": 0}, "structure_from_the_learned_potentials": {"cell_angstrom": [10.5, 10.5, 29.0], "elements": "O O Si O O O O O O Si Si O Si Si Si O O O Si O O O Si O O O Si Si O O Si O O O Si O Si O O Si O O O O O Si O Si O Si Si O O Si Si Si O O O O O Si O O O O Si Si O O O O Hf Hf O Hf O O Hf O Hf O O Hf Hf O Hf O Hf O O O O O O Hf O O O O O Hf O Hf O O Hf Hf O O Hf O O O O O O O O O Hf O O O O Hf O O Hf Hf Hf O O Hf O Hf Hf O O O O O Hf O O O Tb O O Tb O Tb O O O Tb O Pr Tb O O Tb Pr O", "tags": "10000100011111010100010000011110100100011101110110011100100100010010101011121212111122212122221111112211112121212221212212112212111122222222112211111111111111111111", "positions_angstrom": [[5.465, 4.405, 10.101], [2.27, 1.735, 8.299], [4.449, 5.534, 6.102], [8.019, 7.15, 5.109], [8.524, 3.012, 6.334], [10.086, 5.35, 10.322], [5.318, 6.712, 5.361], [0.569, 9.319, 8.549], [6.514, 10.289, 7.599], [2.771, 0.754, 9.487], [2.511, 7.675, 11.751], [5.857, 8.582, 9.671], [0.428, 1.264, 11.525], [1.8, 8.684, 14.438], [6.81, 8.898, 8.417], [10.194, 1.473, 15.729], [5.598, 1.404, 5.736], [8.332, 9.052, 9.058], [6.651, 0.181, 6.001], [6.735, 7.722, 7.307], [9.37, 0.597, 7.753], [2.58, 7.375, 15.011], [8.494, 4.187, 7.446], [1.124, 5.967, 8.225], [9.398, 8.479, 6.8], [2.342, 7.92, 7.078], [1.857, 1.486, 6.712], [9.541, 3.791, 10.091], [4.097, 1.316, 10.22], [2.974, 6.248, 12.443], [4.964, 1.272, 11.583], [7.057, 4.287, 8.147], [0.766, 4.693, 12.962], [2.818, 5.676, 6.008], [5.484, 4.293, 8.491], [3.192, 3.623, 12.571], [4.62, 2.615, 6.234], [8.17, 0.663, 5.564], [8.886, 5.684, 7.03], [5.456, 8.808, 11.226], [1.739, 8.606, 12.823], [6.579, 5.031, 12.509], [1.88, 10.378, 6.48], [3.872, 8.456, 11.354], [10.412, 2.645, 10.788], [1.073, 5.882, 9.831], [4.791, 5.529, 7.697], [2.169, 4.804, 12.166], [6.335, 8.07, 12.34], [1.972, 9.331, 7.713], [1.638, 6.504, 6.758], [8.081, 3.849, 10.807], [9.726, 0.313, 11.936], [6.499, 3.982, 11.313], [9.27, 1.555, 6.43], [6.573, 7.714, 5.687], [1.506, 7.306, 10.52], [0.367, 1.914, 6.153], [4.869, 4.063, 5.502], [5.835, 10.388, 11.586], [4.868, 2.918, 7.836], [9.285, 6.987, 6.148], [3.149, 9.836, 8.705], [5.261, 3.486, 18.788], [9.59, 3.572, 8.474], [6.321, 9.27, 5.215], [2.78, 2.209, 13.318], [9.541, 9.507, 8.056], [1.588, 0.591, 10.579], [3.066, 2.214, 5.914], [2.053, 4.787, 10.522], [0.346, 6.641, 5.756], [1.476, 4.846, 19.721], [8.67, 3.694, 19.703], [0.095, 3.257, 19.808], [3.307, 0.656, 22.354], [5.15, 8.63, 16.091], [8.556, 9.747, 21.875], [5.176, 5.142, 19.749], [6.805, 7.342, 23.888], [8.762, 6.735, 18.738], [7.496, 7.099, 17.052], [9.138, 7.685, 13.278], [3.703, 9.892, 16.661], [10.306, 5.903, 22.365], [3.302, 4.529, 23.839], [8.56, 3.239, 23.461], [7.835, 8.394, 19.344], [5.058, 8.49, 23.459], [4.397, 1.192, 17.007], [1.558, 7.019, 22.073], [5.055, 1.774, 22.068], [5.057, 7.022, 22.07], [3.304, 9.78, 23.822], [2.424, 10.074, 15.024], [8.472, 10.426, 19.514], [8.307, 2.01, 18.823], [10.011, 7.402, 17.383], [6.807, 0.597, 20.354], [10.328, 0.552, 20.213], [10.305, 7.342, 23.888], [3.307, 5.902, 22.365], [3.269, 5.792, 20.323], [7.427, 4.583, 16.078], [10.205, 6.081, 15.202], [1.761, 4.701, 16.28], [6.806, 5.906, 22.362], [6.174, 8.435, 17.881], [10.31, 2.089, 23.881], [6.029, 2.468, 11.719], [8.557, 8.493, 23.46], [4.443, 9.452, 18.579], [8.562, 4.498, 21.882], [1.561, 1.773, 22.063], [1.552, 9.745, 21.875], [2.119, 8.736, 17.403], [6.809, 9.785, 23.831], [7.086, 5.507, 20.144], [5.062, 9.746, 21.876], [10.311, 4.531, 23.839], [1.498, 1.618, 19.569], [3.307, 2.086, 23.888], [7.519, 6.302, 14.694], [8.102, 9.597, 14.977], [5.052, 4.495, 21.882], [5.056, 3.238, 23.463], [2.611, 2.526, 14.864], [6.807, 4.532, 23.833], [1.241, 6.633, 16.447], [8.888, 7.699, 15.439], [0.55, 10.408, 16.568], [1.773, 6.31, 18.401], [8.555, 7.022, 22.071], [10.308, 0.654, 22.355], [6.806, 2.092, 23.884], [1.557, 8.489, 23.459], [6.806, 0.656, 22.356], [3.309, 7.339, 23.891], [10.306, 9.783, 23.83], [8.558, 1.773, 22.068], [4.984, 6.867, 18.68], [3.217, 0.886, 20.229], [1.559, 3.238, 23.461], [1.557, 4.494, 21.88], [5.418, 5.056, 15.774], [3.962, 1.194, 12.862], [0.45, 3.526, 14.977], [9.482, 10.186, 17.679], [6.856, 10.347, 17.887], [8.019, 1.008, 16.418], [0.342, 8.735, 15.207], [8.213, 9.481, 12.788], [6.807, 2.764, 16.253], [10.085, 5.805, 20.085], [2.482, 3.352, 18.937], [5.154, 1.158, 19.13], [8.765, 3.929, 14.685], [5.273, 6.63, 14.192], [3.04, 7.92, 19.266], [1.751, 0.899, 17.76], [8.474, 4.748, 17.96], [8.901, 5.526, 13.118], [3.877, 3.442, 16.679], [1.269, 1.78, 12.852]]}, "structure_after_r2SCAN": {"cell_angstrom": [10.5, 10.5, 29.0], "elements": "O O Si O O O O O O Si Si O Si Si Si O O O Si O O O Si O O O Si Si O O Si O O O Si O Si O O Si O O O O O Si O Si O Si Si O O Si Si Si O O O O O Si O O O O Si Si O O O O Hf Hf O Hf O O Hf O Hf O O Hf Hf O Hf O Hf O O O O O O Hf O O O O O Hf O Hf O O Hf Hf O O Hf O O O O O O O O O Hf O O O O Hf O O Hf Hf Hf O O Hf O Hf Hf O O O O O Hf O O O Tb O O Tb O Tb O O O Tb O Pr Tb O O Tb Pr O", "tags": "10000100011111010100010000011110100100011101110110011100100100010010101011121212111122212122221111112211112121212221212212112212111122222222112211111111111111111111", "positions_angstrom": [[5.475, 4.404, 10.095], [2.27, 1.735, 8.299], [4.449, 5.534, 6.102], [8.019, 7.15, 5.109], [8.524, 3.012, 6.334], [10.144, 5.322, 10.333], [5.318, 6.712, 5.361], [0.569, 9.319, 8.549], [6.514, 10.289, 7.599], [2.803, 0.757, 9.477], [2.63, 7.604, 11.686], [5.871, 8.524, 9.642], [0.482, 1.248, 11.507], [2.043, 8.587, 14.335], [6.81, 8.898, 8.417], [10.389, 1.597, 15.645], [5.598, 1.404, 5.736], [8.334, 9.052, 9.05], [6.651, 0.181, 6.001], [6.735, 7.722, 7.307], [9.37, 0.597, 7.753], [2.886, 7.302, 14.836], [8.494, 4.187, 7.446], [1.124, 5.967, 8.225], [9.398, 8.479, 6.8], [2.342, 7.92, 7.078], [1.857, 1.486, 6.712], [9.573, 3.772, 10.091], [4.142, 1.324, 10.17], [3.124, 6.166, 12.322], [5.024, 1.241, 11.526], [7.057, 4.287, 8.147], [0.912, 4.662, 12.869], [2.818, 5.676, 6.008], [5.484, 4.293, 8.491], [3.291, 3.526, 12.459], [4.62, 2.615, 6.234], [8.17, 0.663, 5.564], [8.886, 5.684, 7.03], [5.544, 8.784, 11.207], [1.852, 8.544, 12.736], [6.601, 5.009, 12.489], [1.88, 10.378, 6.48], [3.972, 8.42, 11.328], [10.442, 2.622, 10.773], [1.13, 5.839, 9.822], [4.791, 5.529, 7.697], [2.3, 4.736, 12.068], [6.457, 8.052, 12.293], [1.972, 9.331, 7.713], [1.638, 6.504, 6.758], [8.112, 3.868, 10.796], [9.789, 0.284, 11.886], [6.518, 3.967, 11.297], [9.27, 1.555, 6.43], [6.573, 7.714, 5.687], [1.601, 7.261, 10.471], [0.367, 1.914, 6.153], [4.869, 4.063, 5.502], [5.895, 10.367, 11.491], [4.868, 2.918, 7.836], [9.285, 6.987, 6.148], [3.149, 9.836, 8.705], [5.604, 3.293, 18.592], [9.59, 3.572, 8.474], [6.321, 9.27, 5.215], [2.862, 2.143, 13.262], [9.541, 9.507, 8.056], [1.624, 0.578, 10.55], [3.066, 2.214, 5.914], [2.129, 4.72, 10.426], [0.346, 6.641, 5.756], [1.876, 4.542, 19.504], [9.092, 3.461, 19.493], [0.496, 2.942, 19.57], [3.733, 0.316, 22.13], [5.477, 8.428, 15.917], [8.983, 9.408, 21.651], [5.589, 4.922, 19.561], [7.232, 7.003, 23.665], [9.104, 6.482, 18.641], [7.816, 6.79, 16.959], [9.407, 7.582, 13.196], [4.002, 9.683, 16.546], [10.733, 5.564, 22.141], [3.729, 4.19, 23.615], [8.986, 2.899, 23.238], [8.186, 8.186, 19.144], [5.484, 8.151, 23.236], [4.748, 0.973, 16.825], [1.984, 6.68, 21.849], [5.482, 1.435, 21.845], [5.484, 6.682, 21.847], [3.731, 9.44, 23.598], [2.674, 9.976, 14.919], [8.876, 10.181, 19.256], [8.649, 1.798, 18.574], [10.327, 7.268, 17.34], [7.237, 0.344, 20.141], [10.743, 0.248, 19.979], [10.732, 7.002, 23.664], [3.733, 5.563, 22.142], [3.681, 5.449, 20.107], [7.63, 4.578, 15.967], [10.515, 5.984, 15.181], [2.169, 4.702, 16.229], [7.232, 5.566, 22.138], [6.518, 8.231, 17.723], [10.737, 1.75, 23.658], [6.082, 2.442, 11.668], [8.983, 8.154, 23.236], [4.828, 9.255, 18.41], [8.988, 4.158, 21.658], [1.987, 1.434, 21.839], [1.979, 9.406, 21.651], [2.601, 8.362, 17.293], [7.235, 9.446, 23.608], [7.526, 5.244, 19.934], [5.488, 9.407, 21.652], [10.738, 4.192, 23.616], [1.9, 1.323, 19.349], [3.733, 1.746, 23.665], [7.729, 6.293, 14.583], [8.41, 9.494, 14.908], [5.479, 4.156, 21.659], [5.482, 2.899, 23.24], [2.748, 2.464, 14.806], [7.234, 4.193, 23.61], [1.608, 6.603, 16.463], [9.198, 7.571, 15.367], [0.799, 10.494, 16.23], [2.054, 6.173, 18.403], [8.982, 6.683, 21.847], [10.735, 0.315, 22.132], [7.233, 1.752, 23.661], [1.983, 8.15, 23.236], [7.233, 0.317, 22.133], [3.736, 7.0, 23.667], [10.732, 9.444, 23.606], [8.984, 1.434, 21.845], [5.376, 6.693, 18.584], [3.606, 0.577, 20.013], [1.986, 2.898, 23.237], [1.983, 4.154, 21.656], [5.614, 5.02, 15.707], [4.033, 1.115, 12.803], [0.653, 3.689, 14.97], [9.837, 10.063, 17.404], [7.207, 10.146, 17.698], [8.237, 1.007, 16.304], [0.618, 8.644, 15.144], [8.393, 9.355, 12.76], [6.955, 2.75, 16.113], [10.45, 5.444, 19.897], [2.851, 3.05, 18.648], [5.552, 0.954, 18.946], [8.928, 3.927, 14.55], [5.408, 6.625, 14.157], [3.425, 7.726, 19.238], [2.13, 0.534, 17.553], [8.874, 4.522, 17.76], [8.99, 5.445, 12.962], [4.251, 3.249, 16.508], [1.344, 1.733, 12.817]]}, "notes_on_the_results": {"known_limit": "Where our DFT code holds a lanthanide's 4f shell in the core, it uses pslibrary's PAW files with an added f projector. That projector was set by agreement with VASP, so a repeat in VASP isn't wholly independent. "}, "run_times": ["melt and quench of 2 cells with the learned potential PET-MAD, 64 runs (164 atoms): 2,642 to 5,636 s each on 4 vCPUs (AMD EPYC, Intel Xeon).", "r²SCAN relaxation in our DFT code, 128 runs (164 atoms): 145 to 1,518 s each on 16 vCPUs (AMD EPYC, Intel Xeon).", "HSE06 single point in our DFT code, 4 runs (164 atoms): 459 to 726 s each on 16 vCPUs (AMD EPYC)."]}